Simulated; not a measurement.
{"formula": "NiRu", "space_group": "Pmmn", "property": "magnetocrystalline anisotropy and orbital moments", "method": {"name": "r²SCAN with spin–orbit coupling, in the projected form, by second variation, summed by tetrahedra", "program": "dft", "known_error": "On 20 ferromagnetic metals in our tests, given their measured structures and orders, it had the measured easy direction for 16 and the anisotropy constant within a factor of two for 10, but another order can reverse its sign. r²SCAN has no unique form for spins that can tilt. On 60 random magnets with small cells, in the DFT code but with smearing, older PAW data and coarser k-meshes, the spin–orbit part in its multicollinear form, which we trust less, differed from the projected form's by a median of 21%, and had the other sign for 6. In the projected form, second variation came within 10% of self-consistent runs for 56 of the 58 of those that had both."}, "notes": ["The anisotropy is for 0 K, and includes the dipolar energy. We haven't tested the orbital moments against measurements."], "caution": "The crystal's structure or ground state is in some doubt; see the notes after the results.", "values": {"anisotropy_constant_MJ_per_m3": 0.055, "anisotropy_energy_meV_per_magnetic_atom": 0.0083, "easy_axis": "c", "hard_axis": "b", "direction_is_clear_of_the_k_point_error": false, "orbital_moments_μB": {"spins along c": {"Ni": 0.028, "Ru": 0.008}, "spins along a": {"Ni": 0.022, "Ru": 0.004}}}, "structure": {"origin_choice": 2, "cell": {"a": 2.63, "b": 3.625, "c": 5.085}, "sites": [["Ni", "2a", 0.25, 0.25, 0.1134], ["Ru", "2a", 0.25, 0.25, 0.6243]], "relaxed_in": "r²SCAN", "starting_structure": "a calculated one from the Alexandria database"}, "ground_state": {"method": "r²SCAN", "program": "dft", "energy_above_hull_meV_per_atom": 113, "magnetic_order": "antiferromagnetic", "kind_of_order_is_decided_in_this_method": false}, "notes_on_the_results": {"notes": ["In the calculated order, spins are parallel out to 4.49 Å, and opposed in all of the Ni–Ni pairs at 4.53 Å and in all at 5.09 Å. The real crystal's pattern can be another.", "Spin–orbit coupling is added to the collinear state by second variation. In r²SCAN the spin moments within atomic spheres are Ni ±0.38, Ru ±0.18 μB.", "The easiest direction comes out as c. Spins along a cost 0.0083 meV per magnetic atom more, and along b, the hardest, 0.0182. The barrier between the first two is K = 0.055 MJ/m³, to within about 0.085 from the k-points and how they are summed. K is too near its error, so which direction is easier isn't settled.", "In meV per magnetic atom, the energy along a less that along c is made of +0.0124 from spin–orbit coupling in second variation with smearing, −0.0002 from removing the smearing and −0.0040 from the dipolar fields between the atoms (without a sample's shape). Half the change in each element's spin–orbit energy is Ni +0.0054, Ru +0.0044. That splits what two elements cause together equally between them, and would add up to the first part if second order were exact.", "Orbital moments are means over a site's atoms, projected on orthogonalised (Löwdin) atomic orbitals, in second variation, and positive where parallel to the atom's spin.", "The dipolar part is summed over the spin density of the run without spin–orbit coupling. It leaves out each atom's field on itself, taking an atom to be all the points that lie nearest to it. With touching spheres as the atoms, it would be −0.0039 meV per magnetic atom, in place of −0.0040.", "In its projected form, r²SCAN sees the spin density only along the direction that is being tested, so a tilt of the spins away from that direction has no exchange field.", "The finest k-mesh has 10,584 points. The directions' energies are summed on it by tetrahedra, which have no smearing but converge more slowly with the k-mesh. The density, the spin and orbital moments and the elements' shares have a Gaussian smearing of 0.1 eV. The PAW data and the cutoff, of 528 eV, are the defaults of the DFT code.", "The remaining notes are on the crystal's structure and ground state.", "The magnetic order is undecided, since the lowest states are too close to rank with confidence. DFT often gives a metal weak moments that the real one lacks, so this one's may not be real."]}, "run_times": {"this_property": ["r²SCAN single point (8 atoms, 392 k-points, spin-polarised): 18 s on 4 vCPUs (Intel Xeon).", "NumPy and SciPy, dipolar sum over the spin density: 3 s on 4 vCPUs (Intel Xeon).", "r²SCAN single point with force-theorem magnetic anisotropy, continued from the converged state, 2 runs (8 atoms, 392 k-points, spin-polarised): 4.5 min (3,136-point k-mesh for the non-self-consistent bands) and 11 min (10,584-point k-mesh for the non-self-consistent bands) on 4 vCPUs (Intel Xeon).", "Together these used 65 vCPU-minutes."]}}